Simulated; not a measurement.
{"material": "amorphous Al₇₂Sr₂₈ oxide", "nominal_atomic_percent": {"Al": 30.51, "O": 57.63, "Sr": 11.86}, "how_its_cells_were_made": "The learned potential PET-MAD-S 1.6 cooled 6 melts of about 98 atoms (starting temperature 3400 to 4000 K) at 74 to 89 K/ps, with its pressure corrected to DFT's, to 45% of their starting temperature, and then to 300 K in a few ps. VASP, in r²SCAN+rVV10 without spin, then relaxed each glass's atoms and volume at 0 K. Springs kept the hot anions from pairing. So fast a quench leaves more disorder than a real glass has, and the composition may really crystallise or unmix.", "cell": "Number 3 of 6. One cell's values scatter about the glass's.", "atoms_in_the_cell": {"Al": 30, "O": 56, "Sr": 11}, "structure": {"method": "A learned potential's quench, last relaxed in r²SCAN+rVV10 by our DFT code.", "cubic_cell_side_angstrom": 10.836, "positions_angstrom": {"Al": [[9.79, 7.75, 4.15], [4.37, 10.37, 8.09], [6.56, 3.26, 3.3], [9.71, 9.76, 6.12], [5.56, 10.09, 5.41], [7.05, 3.66, 9.63], [1.32, 0.08, 7.69], [9.03, 3.85, 1.01], [10.35, 10.27, 2.55], [9.0, 1.45, 4.23], [3.77, 7.62, 8.86], [4.45, 2.06, 9.87], [1.17, 1.79, 3.39], [9.19, 6.2, 9.74], [3.98, 7.42, 5.84], [3.49, 1.44, 5.95], [2.09, 6.79, 3.44], [10.11, 2.06, 6.87], [8.14, 1.23, 0.36], [7.17, 10.43, 2.8], [7.11, 7.46, 2.48], [5.05, 0.98, 1.84], [9.63, 10.75, 8.97], [8.38, 4.72, 7.02], [6.33, 6.02, 4.88], [1.2, 4.46, 1.6], [8.91, 8.9, 0.5], [4.65, 8.43, 3.03], [1.47, 5.5, 9.64], [2.11, 3.12, 7.76]], "O": [[1.78, 3.0, 2.35], [3.11, 6.36, 4.78], [9.32, 8.03, 5.83], [2.99, 0.11, 7.11], [0.59, 10.58, 9.28], [0.99, 1.83, 7.21], [2.37, 5.58, 2.24], [0.6, 9.75, 6.6], [10.37, 9.44, 4.08], [1.0, 0.32, 2.42], [3.37, 3.12, 6.49], [7.06, 10.14, 4.52], [5.11, 2.39, 2.84], [5.5, 7.48, 1.57], [7.83, 5.58, 5.61], [10.43, 9.06, 1.29], [1.68, 4.8, 8.03], [8.37, 4.69, 10.37], [9.56, 2.21, 0.69], [9.66, 3.67, 6.46], [0.48, 6.83, 4.18], [8.34, 7.63, 10.32], [5.35, 6.97, 9.21], [3.75, 9.31, 9.39], [7.28, 2.01, 9.94], [6.79, 0.74, 1.43], [7.65, 2.5, 4.44], [3.02, 7.59, 7.29], [2.42, 1.38, 4.57], [1.62, 4.22, 10.78], [9.43, 1.52, 8.36], [5.74, 4.68, 3.96], [10.34, 4.75, 1.73], [7.65, 9.01, 1.77], [3.99, 1.2, 0.5], [5.08, 0.92, 5.65], [5.63, 9.58, 7.13], [8.87, 0.35, 2.82], [0.08, 6.54, 9.81], [5.27, 3.71, 9.98], [5.15, 10.11, 2.53], [6.09, 7.49, 3.91], [10.49, 2.33, 4.03], [8.7, 10.47, 10.49], [5.17, 0.89, 8.78], [9.0, 6.02, 8.02], [7.67, 3.89, 2.1], [8.88, 9.76, 7.75], [5.41, 6.53, 6.28], [7.05, 3.92, 7.88], [9.4, 0.72, 5.81], [8.65, 6.93, 3.1], [2.85, 8.23, 2.68], [2.88, 2.4, 9.13], [2.75, 6.7, 9.97], [4.26, 8.94, 4.87]], "Sr": [[3.48, 3.9, 4.01], [7.09, 1.3, 7.32], [4.73, 4.82, 7.79], [5.94, 9.09, 10.63], [1.32, 1.74, 0.13], [9.43, 4.59, 4.01], [7.38, 7.79, 7.42], [1.7, 8.69, 0.22], [0.47, 6.9, 6.97], [4.42, 5.54, 0.6], [1.97, 9.82, 4.52]]}}, "density": {"method": "The volume that VASP's r²SCAN+rVV10 gave after the learned potential's quench.", "known_error": "It was 4% from the measured density (root mean square) in 45 oxide glasses and dense films.", "g_per_cm3": 3.48}, "thermal_conductivity": {"method": "Calculated by the harmonic theory of Allen and Feldman, in r²SCAN+rVV10 without spin, by our plane-wave PAW DFT code. That relaxed the cell's atoms again at its volume, to 0.003 eV/Å, and found its force constants by perturbation theory, at 500 eV and Γ. They were interpolated to 4×4×4 wavevectors, with the long-ranged forces of the Born charges. A mode's diffusivity sums its couplings to the others by the heat flux, and we gave that sum's delta function a Gaussian's standard deviation of 1.3 meV, which is four spacings of the lower half of the modes. The modes have Bose–Einstein statistics, and the structure is frozen at every temperature. Anharmonicity, the long free paths of sound waves, any electrons' heat and a film's interfaces are left out.", "known_error": "It usually reads low, and it failed its check on films. For about 55 bulk oxide glasses at room temperature, it gave a median 0.8 of the measured value, and 0.65 to 1.1 for eight in ten. About a quarter of those were measured as diffusivities, which we multiplied by our own heat capacities. For 19 oxide and nitride films the median was 0.8 too, but that range was 0.5 to 1.6, and it predicted the changes between one laboratory's films no better than assuming none. In–Zn and In–Ga–Zn oxides read 0.45 to 0.75, and no oxide of Hf or Zr could be checked. Other temperatures are nearly unchecked, and the cold values can be much lower still, as Si₃N₄'s was at 100 K.", "at_300_k_w_per_m_k": 0.938, "along_x_y_and_z_at_300_k_w_per_m_k": [0.957, 0.929, 0.928], "by_temperature_w_per_m_k": {"100 K": 0.443, "150 K": 0.634, "200 K": 0.77, "250 K": 0.867, "300 K": 0.938, "400 K": 1.03, "500 K": 1.08, "600 K": 1.12}}, "dielectric_response": {"method": "Perturbation theory in r²SCAN+rVV10 by our DFT code, on a shifted 2×2×2 mesh, with the ions' part from the harmonic modes at Γ. One soft mode can dominate that part in a cell.", "known_error": "These weren't themselves checked against measurements. In 356 oxide cells both constants were a median 2% above those of a method in VASP, whose static constant erred by about 25% against measured oxides. That one was 1.6 to 1.8 times too high for five of nine films with much La or Zr, and only 0.4 to 0.6 of the four highest measured constants, those of Nb₂O₅, SrTa₂O₆, LaLuO₃ and a bismuth borate.", "electronic_dielectric_constant": 2.81, "static_dielectric_constant": 10.4, "mean_born_charges_e": {"Al": 2.55, "O": -1.85, "Sr": 2.45}}, "run_times": ["r²SCAN+rVV10 relaxation, perturbation theory with a field and Allen–Feldman sums in our DFT code (97 atoms): 391 s on 16 vCPUs (AMD EPYC)."]}